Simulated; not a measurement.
{"formula": "Rb6AlP3", "space_group": "P2_1/m", "property": "refractive index and optical absorption", "method": {"name": "r²SCAN+rVV10 by independent particles, moved to HSE06's gap, without excitons, local fields, phonons or spin–orbit coupling", "program": "dft", "known_error": "In our tests on 54 crystals with direct gaps over 1.2 eV, it missed the refractive index measured below the gap by 3% on average, while Abbe numbers were about a quarter too high, and absorption near the edge was often only half the measured."}, "notes": ["The onsets share the error of HSE06's gap. In our tests on 150 semiconductors to which it gave 1 to 4 eV, HSE06 missed the measured gap by 0.3 eV on average, and was up to about 1 eV too narrow in ionic ones."], "caution": "The crystal's structure or ground state is in some doubt; see the notes after the results.", "structure": {"cell": {"a": 9.739, "b": 5.848, "c": 11.35, "beta": 100.82}, "sites": [["Rb", "2e", 0.039, 0.25, 0.0732], ["Rb", "2e", 0.0551, 0.25, 0.4564], ["Rb", "2e", 0.3666, 0.25, 0.9809], ["Rb", "2e", 0.3878, 0.25, 0.3274], ["Rb", "2e", 0.403, 0.25, 0.6333], ["Rb", "2e", 0.7553, 0.25, 0.2211], ["Al", "2e", 0.825, 0.25, 0.721], ["P", "2e", 0.0673, 0.25, 0.7699], ["P", "2e", 0.687, 0.25, 0.8729], ["P", "2e", 0.7139, 0.25, 0.5203]], "relaxed_in": "r²SCAN+rVV10", "starting_structure": "a guess, made by putting other elements into another crystal's structure, and relaxing or resizing it with learned potentials"}, "values": {"refractive_index_at_long_wavelengths": 2.39, "electronic_permittivity": 5.73, "refractive_index_at_589_nm": 2.89, "refractive_index_at_589_nm_by_polarisation": {"along b": 2.59, "at 4° from c": 2.9, "nearly perpendicular to the bc plane": 3.15}, "birefringence_at_long_wavelengths": 0.247, "birefringence_at_589_nm": 0.557, "abbe_number": null, "onset_of_direct_absorption_at_1_per_μm_eV": 1.74, "onset_above_band_gap_eV": 0.5, "onset_of_direct_absorption_at_10_per_μm_eV": 2.25, "direct_absorption_at_589_nm_per_μm": 4.8, "efficiency_of_an_ideal_solar_cell_0.5_μm_thick_by_direct_absorption_percent": 19.6}, "ground_state": {"method": "r²SCAN+rVV10", "program": "dft", "energy_above_hull_meV_per_atom": 0, "magnetic_order": "none"}, "notes_on_the_results": {"notes": ["Every transition is moved up by 0.32 eV, which makes the least direct gap 1.36 eV, as in HSE06. The band gap in HSE06 is 1.24 eV, and without phonons nothing is absorbed between the two.", "The transition across r²SCAN+rVV10's least direct gap, at Γ, is forbidden or nearly so: its Kane energy 2|p|²/m is under 0.01 eV. The first transition at that point whose mean Kane energy is 1 eV or more lies 0.32 eV higher.", "Direct absorption that is under 1 per μm, but can still matter in a thick piece, begins at the least direct gap of 1.36 eV.", "Some polarisation reaches 1 per μm at 1.68 eV, and at 2.14 eV all of them do, a spread of 0.46 eV. The first polarisation lies at 37° from a and the last along b, 90° apart.", "Up to 8 eV, the mean ε₂, smoothed by 0.1 eV, has peaks of 7.7 at 4.2 eV and 6.7 at 4.9 eV.", "Light of 589 nm lies above the direct gap, so the index there is the real part of a complex one, which we haven't tested and which can change fast with the wavelength. The mean index doesn't rise from 656 nm to 486, where it is 2.79 and 2.75, so it has no Abbe number.", "Sunlight (AM1.5G) offers 38.2 mA/cm² above the band gap of 1.24 eV, of which a film 500 nm thick on a mirror, with no reflection at its front, absorbs 23.0 by direct transitions. With only the radiative loss of a perfect absorber with that gap, a film's efficiency would be 19.6%.", "The remaining notes are on the crystal's structure and ground state.", "At its size, the gap in r²SCAN+rVV10 is typically 20 to 40% too narrow, by our tests, and can be under half the real one."]}, "run_times": {"this_property": ["HSE06 single point with band energies (20 atoms, 30 k-points, bands at 6 k-points): 31 s on 32 vCPUs (Intel Xeon).", "r²SCAN+rVV10 single point with independent-particle optics (20 atoms, 54 k-points, 182 bands, k·p interpolation between the k-points): 71 s on 16 vCPUs (Intel Xeon).", "r²SCAN+rVV10 single point with independent-particle optics (20 atoms, 54 k-points, 1 k-point for the optics, 33 empty bands): 38 s on 16 vCPUs (Intel Xeon).", "Together these used 46 vCPU-minutes."]}}